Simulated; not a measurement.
{"formula": "SrMo3(BO3)4", "space_group": "P1", "property": "relaxed structure and formation energy", "method": {"name": "r²SCAN+U (U = 2.7 eV on Mo)", "program": "our DFT code", "known_error": "On oxides and halides with a U in our tests, it missed measured formation enthalpies by 0.03 eV per atom and volumes by 1% on average. Its competing phases and elements may have used one too. Put on one zero, their energies agreed within 0.13 meV per atom in nine of ten, but about one magnetic run in fifty ended in another state."}, "notes": ["The hull is built from a list of measured and predicted phases of these elements, in the same method. Most of those were relaxed by a learned potential and then loosely by DFT, which in a few left the potential's cell as it was.", "The energies of the metals with a U, and of O₂, F₂ and Cl₂, each have a shift that is fitted to measured formation enthalpies.", "A label such as Mo1 counts that element's sites, in the structure's order.", "The formation energy is relative to fcc Sr (ferromagnetic in r²SCAN, unlike the real metal; the moments lower that metal by about 8 meV per Sr atom), Mo's fitted energy, α-rhombohedral B and O₂'s fitted energy.", "Our list of phases has no other structure of this formula, so none was compared.", "In r²SCAN+U, our DFT code puts Mo₂O₃, of which our lists have no measured sample, 0.2 eV per Mo below a mixture of Mo and MoO₂, with the metal at its fitted energy. VASP, whose U acts on other orbitals, puts it 0.1 eV above. So the energy of a reaction in which trivalent Mo changes its valence is unsure by a few tenths of an eV per Mo, which can bear on the energy above the hull.", "Its gap is called direct or indirect in the zone of the magnetic cell, which is twice as large as the crystal's primitive cell and folds its bands.", "The gap in r²SCAN+U may be too narrow, but a U on Mo or W can also open a gap in a crystal that is really a metal.", "r²SCAN+U can choose the wrong magnetic order, or give one to a crystal that really has none.", "With a U, an order of the d orbitals can distort a crystal far more than it really does."], "caution": "Some of these results are doubtful; see the notes after them.", "structure": {"cell": {"a": 6.252, "b": 6.254, "c": 6.315, "alpha": 103.46, "beta": 102.97, "gamma": 103.09}, "sites": [["Sr", "1a", 0, 0, 0], ["Mo", "1a", 0.0044, 0.5495, 0.4474], ["Mo", "1a", 0.4509, 0.9985, 0.5551], ["Mo", "1a", 0.5583, 0.4411, 0.9992], ["B", "1a", 0.0598, 0.5001, 0.9404], ["B", "1a", 0.4995, 0.9401, 0.062], ["B", "1a", 0.5048, 0.4975, 0.4998], ["B", "1a", 0.9463, 0.0553, 0.5019], ["O", "1a", 0.0345, 0.6207, 0.7919], ["O", "1a", 0.0883, 0.9134, 0.5036], ["O", "1a", 0.2276, 0.3925, 0.9805], ["O", "1a", 0.3655, 0.6368, 0.5005], ["O", "1a", 0.3772, 0.965, 0.2103], ["O", "1a", 0.5114, 0.0912, 0.9268], ["O", "1a", 0.512, 0.364, 0.646], ["O", "1a", 0.6079, 0.7726, 0.0223], ["O", "1a", 0.6389, 0.4894, 0.3533], ["O", "1a", 0.8002, 0.039, 0.6316], ["O", "1a", 0.9076, 0.4884, 0.0762], ["O", "1a", 0.9646, 0.1997, 0.3716]], "relaxed_in": "r²SCAN+U (U = 2.7 eV on Mo)", "before_relaxation": {"source": "a calculated one from the Alexandria database", "space_group": "R32", "cell": {"a": 9.962, "c": 8.144}, "sites": [["Sr", "3a", 0, 0, 0], ["Mo", "9d", 0.5532, 0, 0], ["B", "3b", 0, 0, 0.5], ["B", "9e", 0.4431, 0, 0.5], ["O", "9e", 0.5844, 0, 0.5], ["O", "9e", 0.8605, 0, 0.5], ["O", "18f", 0.0229, 0.2165, 0.1882]]}}, "values": {"formation_energy_eV_per_atom": -2.506, "energy_above_hull_meV_per_atom": 53, "band_gap_eV": 1.03, "gap_is_direct": false, "least_direct_gap_eV": 1.05, "density_g_per_cm3": 4.53, "volume_Å3_per_atom": 11.18, "magnetic_order": "antiferromagnetic", "kind_of_order_is_decided_in_this_method": true, "net_moment_μB_per_formula_unit": 0.0, "dimensions_of_bonding": 3, "is_polar": true, "nearest_neighbours_Å": {"B–O": 1.34, "Mo–O": 1.99, "Sr–O": 2.47}, "neighbours": {"Sr": "6 O at 2.47 to 2.59 Å [distorted SrO₆ trigonal prism; 4 more O at 3.18 to 3.27 Å]", "Mo1 and Mo2": "6 O at 2.07 to 2.20 Å [MoO₆ octahedron, angles 76 to 100°]", "Mo3": "6 O at 1.99 to 2.11 Å [MoO₆ octahedron, angles 80 to 96°]", "B1, B2, B3 and B4": "3 O at 1.34 to 1.42 Å", "O1, O3, O5, O8, O10 and O12": "1 B at 1.34 to 1.38 Å, 1 Mo at 1.99 to 2.07 Å (B–O–Mo 131 to 140°) and 1 Sr at 2.47 to 2.59 Å", "O2, O4, O6, O7, O9 and O11": "1 B at 1.36 to 1.42 Å and 2 Mo at 2.06 to 2.20 Å"}, "shortest_distances_of_other_pairs_Å": {"Mo–Mo": 3.27, "Sr–Mo": 3.9}, "lowest_mixture_of_other_formulas": [{"formula": "MoBO3", "space_group": "R-3c", "share_of_atoms": 0.667, "formation_energy_eV_per_atom": -2.383, "structure_is_by_analogy": true}, {"formula": "SrB2O4", "space_group": "P2_1/c", "share_of_atoms": 0.233, "formation_energy_eV_per_atom": -3.008, "structure_is_by_analogy": true}, {"formula": "SrMoO4", "space_group": "I4_1/a", "share_of_atoms": 0.1, "formation_energy_eV_per_atom": -2.678, "structure_is_from": "the Materials Project"}], "energy_above_that_mixture_meV_per_atom": 53}, "notes_on_the_results": {"notes": ["DFT reaches this structure both by itself and after a learned potential has taken the relaxation's first steps. No distortion of lower symmetry was looked for, except any that an order of spins or orbitals brings, so the crystal may be unstable against one.", "The crystal's structure is within 0.1 Å of space group C2.", "The crystal's relaxation began in space group R32 with 20 atoms in the primitive cell, and didn't keep that symmetry.", "Through its 6 O, Sr shares corners with 6 Mo and 6 B. Through its 6 O, each Mo shares edges with 2 Mo, and corners with 2 Sr and 6 B. Through their 3 O, B1, B2 and B4 each share corners with 2 Sr and 4 Mo. Through its 3 O, B3 shares corners with 6 Mo.", "The SrB₂O₄ in the mixture lies 7 meV per atom below a measured form, which is in space group Pbcn (COD 2004652).", "Against the structure on which the magnetic orders were first compared, the lowest one's relaxation shifts atoms by up to 0.11 Å.", "Occupations of the d shells' natural orbitals, out of 1 for each spin, with U = 2.7 eV on Mo: Mo3, majority 0.98 × 2, 0.36, 0.32, 0.26 and minority 0.32, 0.30, 0.18, 0.13 × 2; Mo2, majority 0.99, 0.98 × 2, 0.28, 0.27 and minority 0.25, 0.23, 0.09, 0.08 × 2; Mo1, majority 0.99, 0.98 × 2, 0.28, 0.27 and minority 0.25, 0.23, 0.09, 0.08 × 2.", "The electrons with a U may settle in several states, and this is the lowest that a search found in this cell. The orbitals with a U have less symmetry than the starting structure, and the atoms were free to follow.", "A U works against bonds between atoms of Mo or W, and favours moments in their place. In our tests the U stretched the Mo–Mo pairs of four halides 0.6 to 0.7 Å beyond their measured lengths, which r²SCAN alone missed by 0.2 to 0.3. It stretched two other crystals' by 0.2, and left several as they were. In this crystal, atoms of Mo or W have moments, and their polyhedra share edges or faces. Not all such neighbours really bond. But if these do, their moments, their couplings and the gap may be false, and a form with shorter bonds may be more stable. An oxide may also seem much more stable than it is: of 36 with such moments, the U lowered the energy above the hull in 28, and by over 100 meV per atom in 11."]}, "run_times": {"relaxation_and_ground_state": ["The learned potential PET-MAD, first guess at the structure, which DFT may not use (20 atoms): 14 s on 4 vCPUs (AMD EPYC).", "Our DFT code, r²SCAN+U single point (20 atoms, 54 k-points, spin-polarised): 36 s on 4 vCPUs (AMD EPYC).", "Our DFT code, r²SCAN+U single point (40 atoms, 72 k-points, spin-polarised, light settings): 33 s on 16 vCPUs (AMD EPYC).", "Our DFT code, r²SCAN+U search for the lowest filling of the orbitals, 3 runs (20 atoms, spin-polarised, light settings): from 91 s (3×3×3 k-mesh) to 8.5 min (18 k-points) on 4 vCPUs (AMD EPYC), summing to 12 min.", "Our DFT code, r²SCAN+U search for the lowest filling of the orbitals (40 atoms, 8 k-points, spin-polarised, light settings): 1.7 min on 16 vCPUs (AMD EPYC).", "Our DFT code, r²SCAN+U single point, 6 runs (20 atoms): from 16 s to 44 s (both of those: 54 k-points, spin-polarised) on 4 vCPUs (AMD EPYC), summing to 2.9 min.", "Our DFT code, r²SCAN+U single point, 33 runs: from 11 s (40 atoms, 12 k-points, spin-polarised, light settings) to 2.0 min (40 atoms, 108 k-points, spin-polarised) on 16 vCPUs (AMD EPYC), summing to 23 min.", "Our DFT code, r²SCAN+U relaxation, 13 runs (spin-polarised): from 20 s (20 atoms, 80 k-points, 6 steps) to 7.3 min (40 atoms, 48 k-points, 11 steps) on 16 vCPUs (AMD EPYC), summing to 33 min.", "Our DFT code, r²SCAN+U single point with band energies, 2 runs (40 atoms, 100 k-points, spin-polarised): 2.3 min (bands at 60 k-points) and 3.0 min (bands at 110 k-points) on 16 vCPUs (AMD EPYC).", "Together these used 18 vCPU-hours."]}}